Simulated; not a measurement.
{"material": "amorphous Si₀.₆Al₀.₄O₁.₈ on InAs", "family": "amorphous insulators on silicon, germanium and other cubic channels", "design": {"channel": "InAs", "host": "Si", "guest": "Al", "share": 0.4, "nitrogen": 0}, "what": "one cell of amorphous Si₀.₆Al₀.₄O₁.₈", "formula": "Al16O72Si24", "method": "Quenched from the melt with the learned potential PET-MAD, which also gave the vibrations, and relaxed with its cell in r²SCAN (our DFT code). The gap with vibrations is from one snapshot, so its difference from the gap at rest is noisy. A gap is at Γ. It passes over one filled level for every 20 anions, and up to as many empty ones that are spread over fewer than ten atoms. The optical permittivity is from r²SCAN in VASP.", "check_against_measurements": {"summary": "This method failed its check, against internal photoemission from one group on 12 channels and photoemission from seven groups on silicon. Between channels, a change in the insulator's conduction edge over the channel's valence edge was 0.68 eV off (root mean square), where 0.5 was allowed and predicting no change gives 0.70. A change of insulator was 0.69 eV off for electrons, against 0.64, and 0.87 for holes, against 0.92. Without silica, both were about twice as far off as predicting no change. Against internal photoemission, the conduction edges of insulators other than silica lay 0.5 eV too low on silicon, on average, and 0.5 eV too high on germanium. Barriers for holes were 0.7 eV too high on average, and Al₂O₃'s and HfO₂'s on silicon 0.9 to 2.3 eV too high. Nine of the alloy channels weren't compared, SiGe among them. The channel's gap, which the barrier for electrons subtracts, is unchecked, as are the density, the permittivity and the bonds.", "properties": {}}, "caveats": ["By our own rule, a cell is partly crystallised if its cations' strongest Bragg peak is over half a perfect crystal's. Glassy ones have 0.15 to 0.4 of it, and some lie between.", "The hybrid's gaps of these glasses can miss those of real films by about 2 eV either way. Silica's is 9.9 eV against a measured 8.9 (Afanas'ev and Stesmans, 2000)."], "quench_ps": 13.8, "partly_crystallised": false, "density_g_cm3": 2.361, "optical_permittivity_zz": 2.245, "gap_ev": {"r2scan": 5.086, "hse06": 6.182, "dielectric_dependent_pbe0": 8.949, "dielectric_dependent_pbe0_with_vibrations": 8.727}, "cations": {"Al": {"anions_around": 4.0, "median_bond_angstrom": 1.781}, "Si": {"anions_around": 4.0, "median_bond_angstrom": 1.618}}, "largest_force_left_ev_angstrom": 0.038, "structure_from_learned_potential": {"lattice_angstrom": [[11.677, 0.0, 0.0], [0.0, 11.677, 0.0], [0.0, 0.0, 11.677]], "sites_fractional": [["O", 0.9845, 0.7327, 0.498], ["O", 0.4902, 0.7254, 0.4491], ["O", 0.5037, 0.0993, 0.9692], ["Si", 0.8727, 0.1741, 0.8307], ["O", 0.1962, 0.4585, 0.9445], ["Si", 0.1414, 0.9317, 0.0147], ["Si", 0.7284, 0.3355, 0.9893], ["O", 0.6218, 0.8774, 0.5435], ["Si", 0.4691, 0.2357, 0.3051], ["O", 0.9634, 0.4442, 0.8654], ["O", 0.1529, 0.7686, 0.6431], ["O", 0.6068, 0.2892, 0.0386], ["O", 0.9519, 0.3244, 0.2934], ["O", 0.6663, 0.9491, 0.9697], ["O", 0.8268, 0.5281, 0.473], ["Si", 0.608, 0.8031, 0.4299], ["Al", 0.2456, 0.1964, 0.0645], ["Si", 0.7633, 0.9306, 0.872], ["O", 0.1218, 0.2935, 0.0456], ["Si", 0.5116, 0.4946, 0.2391], ["O", 0.5705, 0.7324, 0.1444], ["Al", 0.6042, 0.2182, 0.5651], ["Al", 0.7388, 0.5824, 0.3719], ["Si", 0.5302, 0.6461, 0.0418], ["O", 0.957, 0.7195, 0.2316], ["O", 0.0033, 0.537, 0.6414], ["O", 0.9304, 0.1296, 0.1346], ["O", 0.0017, 0.3418, 0.5241], ["Al", 0.025, 0.1679, 0.0355], ["O", 0.8421, 0.9021, 0.1467], ["O", 0.5489, 0.3361, 0.6262], ["O", 0.0362, 0.5307, 0.1243], ["Al", 0.9439, 0.5631, 0.7838], ["O", 0.15, 0.2677, 0.3763], ["O", 0.7515, 0.2257, 0.5005], ["O", 0.6253, 0.5203, 0.3065], ["Si", 0.5319, 0.9658, 0.9861], ["O", 0.4671, 0.3669, 0.268], ["Al", 0.2974, 0.5702, 0.5695], ["O", 0.8045, 0.6104, 0.7969], ["O", 0.8047, 0.0067, 0.5683], ["Al", 0.9708, 0.8163, 0.8423], ["O", 0.273, 0.7597, 0.8355], ["O", 0.4906, 0.9369, 0.116], ["O", 0.4344, 0.5279, 0.5901], ["Si", 0.9789, 0.584, 0.2354], ["Si", 0.9593, 0.8532, 0.1978], ["Al", 0.0921, 0.4147, 0.6166], ["Al", 0.194, 0.5134, 0.3645], ["O", 0.0522, 0.6763, 0.8283], ["O", 0.5814, 0.8837, 0.3176], ["O", 0.7327, 0.3248, 0.2936], ["Si", 0.0274, 0.8215, 0.5932], ["O", 0.0526, 0.9452, 0.5433], ["Si", 0.4997, 0.4509, 0.6859], ["Si", 0.6827, 0.973, 0.6231], ["O", 0.6139, 0.6498, 0.9319], ["O", 0.1557, 0.365, 0.7484], ["O", 0.6016, 0.0867, 0.6268], ["O", 0.412, 0.5762, 0.2874], ["O", 0.2694, 0.8806, 0.0213], ["O", 0.2219, 0.4583, 0.2302], ["O", 0.1854, 0.0474, 0.3801], ["O", 0.8875, 0.1981, 0.6978], ["Si", 0.4954, 0.2087, 0.0534], ["Al", 0.0488, 0.0095, 0.4153], ["O", 0.5209, 0.5199, 0.1015], ["O", 0.4024, 0.6899, 0.0023], ["O", 0.4978, 0.1668, 0.189], ["O", 0.1514, 0.0765, 0.0197], ["O", 0.9962, 0.2129, 0.8932], ["Si", 0.5074, 0.839, 0.2098], ["O", 0.5745, 0.2108, 0.4002], ["Al", 0.8652, 0.1395, 0.5647], ["O", 0.7745, 0.2465, 0.8952], ["Si", 0.2366, 0.1646, 0.3367], ["O", 0.3842, 0.794, 0.2651], ["O", 0.0737, 0.8802, 0.124], ["Si", 0.0163, 0.274, 0.4072], ["O", 0.8499, 0.0423, 0.8637], ["O", 0.965, 0.9495, 0.3051], ["O", 0.8235, 0.3501, 0.0934], ["O", 0.6038, 0.5241, 0.7419], ["Si", 0.6858, 0.5628, 0.8468], ["O", 0.3637, 0.1968, 0.3849], ["O", 0.4066, 0.421, 0.7856], ["Al", 0.2681, 0.455, 0.8114], ["O", 0.755, 0.0982, 0.3036], ["Si", 0.175, 0.7013, 0.7602], ["O", 0.8492, 0.5207, 0.246], ["O", 0.2509, 0.1654, 0.203], ["O", 0.4565, 0.8851, 0.9008], ["O", 0.0444, 0.5557, 0.3598], ["O", 0.3706, 0.2609, 0.022], ["Si", 0.3514, 0.8032, 0.9401], ["Al", 0.954, 0.5894, 0.5036], ["Si", 0.8411, 0.3778, 0.2271], ["Al", 0.0752, 0.3558, 0.8855], ["O", 0.2771, 0.6444, 0.4307], ["Al", 0.1586, 0.4485, 0.0966], ["O", 0.709, 0.4561, 0.9317], ["O", 0.9676, 0.1441, 0.4437], ["O", 0.0774, 0.9022, 0.899], ["O", 0.6956, 0.9212, 0.7512], ["O", 0.2384, 0.5801, 0.7173], ["Si", 0.7133, 0.2098, 0.3655], ["Al", 0.8545, 0.0344, 0.2159], ["O", 0.7143, 0.7243, 0.3986], ["O", 0.1989, 0.4667, 0.5152], ["Si", 0.3921, 0.6911, 0.3589], ["O", 0.8416, 0.8255, 0.9097], ["O", 0.9433, 0.8304, 0.6998]]}, "structure_after_r2scan": {"lattice_angstrom": [[11.758, -0.173, 0.121], [-0.173, 11.857, -0.114], [0.121, -0.114, 11.393]], "sites_fractional": [["O", 0.996, 0.7391, 0.4822], ["O", 0.4828, 0.737, 0.4642], ["O", 0.5108, 0.0984, 0.9701], ["Si", 0.8741, 0.1805, 0.836], ["O", 0.1795, 0.4348, 0.9385], ["Si", 0.1393, 0.9329, 0.006], ["Si", 0.7257, 0.3414, 0.9834], ["O", 0.6236, 0.8821, 0.5535], ["Si", 0.4736, 0.2422, 0.3108], ["O", 0.95, 0.4457, 0.8406], ["O", 0.1515, 0.7692, 0.6429], ["O", 0.6029, 0.2961, 0.0325], ["O", 0.9524, 0.3209, 0.2822], ["O", 0.6681, 0.9509, 0.9836], ["O", 0.8257, 0.5449, 0.4684], ["Si", 0.6034, 0.8085, 0.4375], ["Al", 0.2484, 0.183, 0.0765], ["Si", 0.7677, 0.9391, 0.884], ["O", 0.1317, 0.2783, 0.0849], ["Si", 0.5131, 0.4977, 0.2386], ["O", 0.5668, 0.738, 0.145], ["Al", 0.6058, 0.2182, 0.5727], ["Al", 0.7368, 0.5906, 0.367], ["Si", 0.5224, 0.6513, 0.0417], ["O", 0.9612, 0.7133, 0.2235], ["O", 0.0041, 0.5428, 0.6263], ["O", 0.932, 0.1197, 0.1401], ["O", 0.0019, 0.3391, 0.5089], ["Al", 0.0293, 0.1697, 0.0449], ["O", 0.8387, 0.8922, 0.1621], ["O", 0.5437, 0.3327, 0.6302], ["O", 0.0415, 0.5198, 0.1171], ["Al", 0.9375, 0.5692, 0.7702], ["O", 0.1491, 0.2543, 0.3496], ["O", 0.7536, 0.2272, 0.5058], ["O", 0.6364, 0.5211, 0.2871], ["Si", 0.5335, 0.9676, 0.9909], ["O", 0.4722, 0.3709, 0.2729], ["Al", 0.2997, 0.5638, 0.5679], ["O", 0.8008, 0.6157, 0.7932], ["O", 0.807, 0.0127, 0.5698], ["Al", 0.9693, 0.812, 0.8409], ["O", 0.2756, 0.7582, 0.8317], ["O", 0.4853, 0.9388, 0.1222], ["O", 0.4334, 0.5201, 0.588], ["Si", 0.9823, 0.5797, 0.2268], ["Si", 0.9596, 0.848, 0.2], ["Al", 0.0858, 0.4193, 0.6012], ["Al", 0.1959, 0.521, 0.3596], ["O", 0.0502, 0.6738, 0.8291], ["O", 0.5771, 0.8874, 0.3247], ["O", 0.7347, 0.3215, 0.2954], ["Si", 0.0292, 0.819, 0.5917], ["O", 0.047, 0.9475, 0.558], ["Si", 0.495, 0.4476, 0.6873], ["Si", 0.6863, 0.9797, 0.6306], ["O", 0.6099, 0.6516, 0.931], ["O", 0.1466, 0.3669, 0.7302], ["O", 0.6075, 0.0906, 0.6372], ["O", 0.4243, 0.5773, 0.3065], ["O", 0.2667, 0.8862, 0.0164], ["O", 0.2309, 0.4662, 0.2251], ["O", 0.1914, 0.0486, 0.4068], ["O", 0.903, 0.1968, 0.7003], ["Si", 0.4973, 0.2085, 0.0544], ["Al", 0.0517, 0.0082, 0.4256], ["O", 0.5056, 0.5269, 0.0994], ["O", 0.3982, 0.6972, 0.0033], ["O", 0.5073, 0.1725, 0.1931], ["O", 0.1474, 0.0749, 0.0135], ["O", 0.993, 0.2278, 0.9062], ["Si", 0.5043, 0.8417, 0.2143], ["O", 0.5757, 0.2125, 0.4068], ["Al", 0.8678, 0.1445, 0.5634], ["O", 0.7695, 0.2549, 0.8824], ["Si", 0.2427, 0.1533, 0.3381], ["O", 0.3825, 0.7905, 0.2699], ["O", 0.0668, 0.8777, 0.1135], ["Si", 0.0191, 0.2669, 0.3912], ["O", 0.8522, 0.0536, 0.8798], ["O", 0.9739, 0.9448, 0.3097], ["O", 0.8218, 0.3469, 0.0868], ["O", 0.6001, 0.52, 0.7434], ["Si", 0.6832, 0.565, 0.8468], ["O", 0.3627, 0.2063, 0.3874], ["O", 0.397, 0.4209, 0.7874], ["Al", 0.258, 0.4497, 0.8043], ["O", 0.7551, 0.0957, 0.3091], ["Si", 0.1738, 0.7008, 0.7591], ["O", 0.8546, 0.5157, 0.2409], ["O", 0.2673, 0.1197, 0.2051], ["O", 0.4602, 0.8868, 0.9006], ["O", 0.047, 0.5571, 0.3538], ["O", 0.3712, 0.2517, 0.0293], ["Si", 0.3511, 0.8073, 0.9387], ["Al", 0.9574, 0.5992, 0.4906], ["Si", 0.8417, 0.3756, 0.2235], ["Al", 0.0587, 0.3626, 0.8628], ["O", 0.2751, 0.647, 0.4363], ["Al", 0.1579, 0.4307, 0.0995], ["O", 0.7106, 0.4639, 0.9346], ["O", 0.9689, 0.1407, 0.4375], ["O", 0.0818, 0.8991, 0.8848], ["O", 0.702, 0.9313, 0.7608], ["O", 0.2335, 0.5787, 0.7158], ["Si", 0.7141, 0.2085, 0.3679], ["Al", 0.8573, 0.0265, 0.2261], ["O", 0.7027, 0.727, 0.3985], ["O", 0.2008, 0.464, 0.5056], ["Si", 0.3927, 0.6945, 0.368], ["O", 0.8456, 0.8372, 0.9157], ["O", 0.9369, 0.8059, 0.6955]]}, "run_times": ["r²SCAN and HSE06 on the channel's crystal in our DFT code (8 atoms): 52 s on 16 vCPUs (AMD EPYC).", "melt, quench and vibrations of the glass with PET-MAD, 6 runs (112 atoms): 2,626 to 3,510 s each on 4 vCPUs (AMD EPYC).", "r²SCAN relaxation of the glass in our DFT code, 6 runs (112 atoms): 91 to 248 s each on 16 vCPUs (AMD EPYC, Intel Xeon).", "levels of the glass in our DFT code, once with HSE06 and twice with dielectric-dependent PBE0, 6 runs (112 atoms): 170 to 353 s each on 16 vCPUs (AMD EPYC, Intel Xeon).", "melt and quench of the insulator on the channel with PET-MAD, 10 runs (282 atoms): 1,444 to 2,206 s each on 16 vCPUs (AMD EPYC).", "r²SCAN relaxation of the stack in our DFT code, 10 runs (282 atoms): 277 to 1,041 s each on 16 vCPUs (AMD EPYC, Intel Xeon)."]}